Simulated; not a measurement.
{"formula": "Sr4Ti4O11", "space_group": "Amm2", "property": "relaxed structure and formation energy", "method": {"name": "r²SCAN", "program": "dft", "known_error": "On oxides and halides in our tests, it missed measured formation enthalpies by 0.07 eV per atom and volumes by 1% on average. Its competing phases and elements may have used any of our builds. Put on one zero, their energies agreed within 0.13 meV per atom in nine of ten, but about one magnetic run in fifty ended in another state."}, "notes": ["The hull is built from a list of measured and predicted phases of these elements, in the same method. Most of those were relaxed by a learned potential and then loosely by DFT, which in a few left the potential's cell as it was.", "In our tests the cohesive energies of 22 transition metals missed by 0.4 eV per atom on average, and a compound carries its elements' errors in proportion.", "The states at the Fermi level are averaged over about 0.1 eV.", "A label such as Sr1 counts that element's sites, in the structure's order.", "The formation energy is relative to fcc Sr (ferromagnetic in r²SCAN, unlike the real metal; the moments lower that metal by about 8 meV per Sr atom), ω-Ti (lower in r²SCAN than its usual form) and O₂ molecules.", "Without a U, r²SCAN can turn an insulating oxide or halide with moments into a metal.", "r²SCAN can give a metal moments that are too large, or that the real one lacks, and can choose the wrong order."], "caution": "Some of these results are doubtful; see the notes after them.", "structure": {"cell": {"a": 7.844, "b": 7.836, "c": 7.837}, "sites": [["Sr", "4c", 0.2375, 0, 0], ["Sr", "4c", 0.2406, 0, 0.4981], ["Ti", "4d", 0, 0.2473, 0.7483], ["Ti", "4e", 0.5, 0.2374, 0.2489], ["O", "2a", 0, 0, 0.2529], ["O", "2a", 0, 0, 0.7414], ["O", "2b", 0.5, 0, 0.2134], ["O", "4d", 0, 0.2438, 0.9977], ["O", "4e", 0.5, 0.2259, 0.4942], ["O", "8f", 0.2539, 0.2398, 0.7476]], "relaxed_in": "r²SCAN", "before_relaxation": {"source": "a calculated one from the Open Quantum Materials Database", "space_group": "P1", "cell": {"a": 5.543, "b": 5.558, "c": 7.838, "alpha": 90.03, "beta": 90.02, "gamma": 90.24}, "sites": [["Sr", "1a", 0, 0, 0], ["Sr", "1a", 0.0068, 0.0018, 0.4835], ["Sr", "1a", 0.5022, 0.4946, 0.0031], ["Sr", "1a", 0.5129, 0.4947, 0.4836], ["Ti", "1a", 0.009, 0.5012, 0.2425], ["Ti", "1a", 0.5023, 0.9941, 0.2421], ["Ti", "1a", 0.5154, 0.0068, 0.7437], ["Ti", "1a", 0.9967, 0.4878, 0.7443], ["O", "1a", 0.0182, 0.4825, 0.4977], ["O", "1a", 0.0205, 0.5379, 0.9902], ["O", "1a", 0.2428, 0.238, 0.7577], ["O", "1a", 0.2454, 0.2373, 0.2296], ["O", "1a", 0.2673, 0.7361, 0.259], ["O", "1a", 0.4912, 0.0131, 0.4974], ["O", "1a", 0.4932, 0.9578, 0.99], ["O", "1a", 0.7386, 0.2647, 0.7643], ["O", "1a", 0.7459, 0.2574, 0.2328], ["O", "1a", 0.7653, 0.7603, 0.7276], ["O", "1a", 0.766, 0.7577, 0.2556]]}}, "values": {"formation_energy_eV_per_atom": -3.316, "energy_above_hull_meV_per_atom": 36, "cohesive_energy_eV_per_atom": 6.33, "band_gap_eV": 0.0, "states_at_fermi_level_per_eV_per_atom": 0.21, "unenhanced_sommerfeld_coefficient_mJ_per_K2_per_mol_of_atoms": 0.5, "density_g_per_cm3": 4.95, "volume_Å3_per_atom": 12.68, "magnetic_order": "ferromagnetic", "kind_of_order_is_decided_in_this_method": false, "net_moment_μB_per_formula_unit": 1.85, "dimensions_of_bonding": 3, "is_polar": true, "nearest_neighbours_Å": {"Ti–O": 1.88, "Sr–O": 2.65}, "neighbours": {"Sr1 and Sr2": "11 O at 2.65 to 3.02 Å", "Ti1": "6 O at 1.94 to 1.99 Å [TiO₆ octahedron]", "Ti2": "5 O at 1.88 to 2.02 Å [TiO₅ square pyramid]", "O1, O2, O4, O5 and O6": "2 Ti at 1.92 to 2.02 Å (169 to 178° apart) and 4 Sr at 2.67 to 2.98 Å", "O3": "2 Ti at 1.88 Å (163° apart) and 4 Sr (2 at 2.65 and 2 at 3.02 Å)"}, "shortest_distances_of_other_pairs_Å": {"Sr–Ti": 3.33, "Ti–Ti": 3.72, "Sr–Sr": 3.73}, "lowest_mixture_of_other_formulas": [{"formula": "Sr4Ti3O10", "space_group": "I4/mmm", "share_of_atoms": 0.597, "formation_energy_eV_per_atom": -3.413, "structure_is_from": "the Materials Project"}, {"formula": "SrTiO3", "space_group": "I4/mcm", "share_of_atoms": 0.351, "formation_energy_eV_per_atom": -3.454, "structure_is_from": "the Materials Project"}, {"formula": "Ti2O", "space_group": "Pnnm", "share_of_atoms": 0.053, "formation_energy_eV_per_atom": -1.986, "structure_is_by_analogy": true}], "energy_above_that_mixture_meV_per_atom": 36}, "notes_on_the_results": {"notes": ["DFT reaches this structure both by itself and after a learned potential has taken the relaxation's first steps. No distortion of lower symmetry was looked for, except any that an order of spins or orbitals brings, so the crystal may be unstable against one.", "The crystal's relaxation began in space group P1 with 19 atoms in the primitive cell, and ended within 0.03 Å of the higher symmetry of space group Amm2.", "Through its 11 O, each Sr shares faces with 6 Sr and 6 Ti, edges with 2 Ti, and corners with 11 Sr. Through its 6 O, Ti1 shares faces with 8 Sr, and corners with 6 Ti (Ti–O–Ti 173 to 178°). Through its 5 O, Ti2 shares faces with 4 Sr, edges with 4 Sr, and corners with 5 Ti (Ti–O–Ti 163 to 173°).", "Another structure of this formula, one from OQMD in space group P4/mmm, is level with the crystal, and has nearly the same volume.", "The magnetic order is undecided, since the lowest states are too close to rank with confidence.", "Its electrons could fill whole bands, but these overlap the next by at least 0.84 eV."]}, "run_times": {"relaxation_and_ground_state": ["The learned potential PET-MAD, first guess at the structure, which DFT may not use (19 atoms): 17 s on 4 vCPUs (AMD EPYC).", "r²SCAN single point, 21 runs (spin-polarised): from 13 s (19 atoms, 36 k-points) to 57 s (38 atoms, 60 k-points, light settings) on 16 vCPUs (AMD EPYC), summing to 10 min.", "r²SCAN single point (19 atoms, 108 k-points, light settings): 23 s on 4 vCPUs (AMD EPYC).", "r²SCAN relaxation, 7 runs: from 31 s (19 atoms, 64 k-points, spin-polarised, 5 steps) to 4.8 min (38 atoms, 196 k-points, spin-polarised, 4 steps) on 16 vCPUs (AMD EPYC), summing to 14 min.", "r²SCAN single point with band energies, 2 runs (19 atoms, 392 k-points, spin-polarised): 43 s (bands at 4 k-points) and 55 s (bands at 154 k-points) on 16 vCPUs (AMD EPYC).", "Together these used 7.0 vCPU-hours."]}}